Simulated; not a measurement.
{"formula": "YNiAuIn", "space_group": "F-43m", "property": "Mössbauer parameters", "of": {"nucleus": "197Au"}, "method": {"name": "r²SCAN", "program": "dft", "known_error": "In our tests on ten salts, and no alloy, its splittings missed the measured ones by 0.4 mm/s on average, and by as much where they were small."}, "notes": ["The parameters are for atoms at rest. They are calculated with harder PAW data than usual. Velocities are for the γ ray of 77.3 keV.", "The line was fitted to shifts from −1.47 to +2.45 mm/s, so one outside that range may be further off.", "The values leave out spin–orbit coupling."], "structure": {"cell": {"a": 6.73}, "sites": [["Y", "4a", 0, 0, 0], ["Ni", "4c", 0.25, 0.25, 0.25], ["Au", "4d", 0.75, 0.75, 0.75], ["In", "4b", 0.5, 0.5, 0.5]], "relaxed_in": "r²SCAN", "starting_structure": "a calculated one from the Alexandria database"}, "values": {"sites": {"Au": {"isomer_shift_mm_per_s": null, "quadrupole_splitting_mm_per_s": 0}}}, "ground_state": {"method": "r²SCAN", "program": "dft", "energy_above_hull_meV_per_atom": 156, "magnetic_order": "none"}, "notes_on_the_results": {"notes": ["At Au the isomer shift comes out as +4.64 mm/s.", "By Löwdin's projections, Au's d orbitals hold 9.59 electrons. These counts move charge from anions to cations, so they compare only between sites with like neighbours, and to about 0.03 electron.", "The isomer shift is against a source in Pt, from the density at the nucleus by a straight line that is fitted to the measured shifts of 12 sites. It misses those by nearly a fifth of their range, so the shift isn't given as a value."]}, "run_times": {"this_property": ["r²SCAN single point with electric field gradients, 2 runs (4 atoms, 800 eV cutoff): 48 s (17×17×17 k-mesh) and 91 s (24×24×24 k-mesh) on 4 vCPUs (Intel Xeon).", "r²SCAN single point (4 atoms, 14×14×14 k-mesh): 18 s on 4 vCPUs (Intel Xeon).", "Together these used 10 vCPU-minutes."]}}